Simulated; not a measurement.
{"series": "3 layers of MoSe₂, stacked as AbA BcB CaC", "what_changes": "the density of added electrons", "about": "These values are gathered from the members' own records, and the series may have further members that aren't given here. A pair of members is compared in the methods that have both. The methods disagree on it if two put it in opposite orders, each by more than any stated margin, and it's otherwise too close to tell if one is within that margin. Signs are counted likewise. A percentage is null where the mean size is within the margin. Agreement between methods doesn't show that they're right.", "quantities": [{"quantity": "the potential's step in the stack, in mV", "methods_and_checks": ["Plane-wave PAW DFT in VASP, for free-standing layers with static nuclei, each in its method's own structure. Each layer's type of structure is assumed, and it may never have been made in that form. A stacking's letters are its planes' sites from the bottom, with capitals for the anions and a space between layers. A step is the electrostatic potential in the vacuum above less that below. With carriers, r²SCAN+rVV10's steps are 38% off those measured in bilayers over one gate, and mostly too high. The atoms are held."], "members": [{"member": "−3×10¹³ electrons/cm²", "r²SCAN+rVV10": -45.0, "rev-vdW-DF2": -55.2, "rev-vdW-DF2 with spin–orbit coupling": -48.6, "LDA": -83.2}, {"member": "−1×10¹³ electrons/cm²", "r²SCAN+rVV10": -77.0, "rev-vdW-DF2": -88.2, "rev-vdW-DF2 with spin–orbit coupling": -87.7, "LDA": -117.9}, {"member": "−0.3×10¹³ electrons/cm²", "r²SCAN+rVV10": -91.6, "rev-vdW-DF2": -102.4, "rev-vdW-DF2 with spin–orbit coupling": -102.4, "LDA": -132.4}, {"member": "0×10¹³ electrons/cm²", "r²SCAN+rVV10": -98.4, "rev-vdW-DF2": -108.9, "rev-vdW-DF2 with spin–orbit coupling": -109.0, "LDA": -139.0}, {"member": "+0.3×10¹³ electrons/cm²", "r²SCAN+rVV10": -85.2, "rev-vdW-DF2": -99.7, "rev-vdW-DF2 with spin–orbit coupling": -99.8, "LDA": -130.0}, {"member": "+1×10¹³ electrons/cm²", "r²SCAN+rVV10": -60.0, "rev-vdW-DF2": -80.6, "rev-vdW-DF2 with spin–orbit coupling": -80.6, "LDA": -110.7}, {"member": "+3×10¹³ electrons/cm²", "r²SCAN+rVV10": -22.8, "rev-vdW-DF2": -41.6, "rev-vdW-DF2 with spin–orbit coupling": -41.5, "LDA": -67.7}], "agreement": {"margin": 0.5, "all methods": {"on_each_member's_sign": {"agree": 7, "disagree": 0}, "on_each_pair's_order": {"agree": 21, "disagree": 0}}, "rev-vdW-DF2 against r²SCAN+rVV10": {"on_each_member's_sign": {"agree": 7, "disagree": 0}, "on_each_pair's_order": {"agree": 21, "disagree": 0}, "mean_difference": -13.8, "mean_absolute_difference_as_percent_of_the_mean_size": 20.1, "mean_absolute_difference_in_changes_between_members_as_percent_of_their_mean_size": 14.9}, "rev-vdW-DF2 with spin–orbit coupling against r²SCAN+rVV10": {"on_each_member's_sign": {"agree": 7, "disagree": 0}, "on_each_pair's_order": {"agree": 21, "disagree": 0}, "mean_difference": -12.8, "mean_absolute_difference_as_percent_of_the_mean_size": 18.7, "mean_absolute_difference_in_changes_between_members_as_percent_of_their_mean_size": 20.6}, "LDA against r²SCAN+rVV10": {"on_each_member's_sign": {"agree": 7, "disagree": 0}, "on_each_pair's_order": {"agree": 21, "disagree": 0}, "mean_difference": -43.0, "mean_absolute_difference_as_percent_of_the_mean_size": 62.7, "mean_absolute_difference_in_changes_between_members_as_percent_of_their_mean_size": 14.5}}}]}